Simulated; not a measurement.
{"formula": "CaLaRh4In2", "space_group": "P-6m2", "property": "orbital make-up of the electronic states", "method": {"name": "r²SCAN, with Löwdin's projections of the states", "program": "our DFT code", "known_error": "In our tests on 61 crystals, our DFT code and VASP agreed within 0.05 eV on a centre and 1 point on a share nine times in ten, but another choice of orbitals often changes a share by 10 to 60% of itself, and typically moves a centre by 0.1 eV, or by 0.3 for an early metal's d and 0.7 for a metal's p."}, "notes": ["Our DFT code projects the states on free atoms' orbitals, made orthogonal by Löwdin's method, and our own script averages over energy, so counts and shares are approximate.", "A shell's centre is the mean energy of the middle 80% of its filled states, over all its element's atoms, and its marks are the means around their 10% and 90% points. Its count includes its share of the bonds, so a formally empty shell has one too.", "Energies are from the Fermi level, and states are counted down to −12 eV, or −17 for La 5d, In 5s and In 5p. A shell may have gaps between its marks, so its centre is a mean and needn't be a level. Weight in a distant band can pull a mark far out, and the centre too.", "Densities of states are of both spins, and are converged to about 5%, except beside narrow peaks and in dips. Those at the Fermi level are averaged over about 0.1 eV, so beside a steep edge they take in its tail.", "The rest of the states lies in shells that aren't named, such as most elements' outer s, or in no orbital, as between the atoms. Most metals' empty p shells aren't projected on, so their neighbours' counts and shares take in part of that weight.", "The empty d shell of Ca is projected on for the shares, and not for the counts.", "The d shells of Ca and La are wide enough to take in part of the neighbours' states, so their weight in the filled states and at the Fermi level can be too high.", "The f shell of La is empty in the free atom, so its count is mixed in from other states, and its weight in the filled states and at the Fermi level depends much on the projection.", "These states are calculated without spin–orbit coupling, which would split In 5p."], "structure": {"cell": {"a": 4.548, "c": 9.142}, "sites": [["Ca", "1a", 0, 0, 0], ["La", "1d", "1/3", "2/3", 0.5], ["Rh", "2g", 0, 0, 0.3309], ["Rh", "2h", "1/3", "2/3", 0.1887], ["In", "2i", "2/3", "1/3", 0.2399]], "relaxed_in": "r²SCAN", "starting_structure": "a calculated one from the Open Quantum Materials Database"}, "values": {"filled_shells": {"La 5d": {"electrons_per_atom": 2.1, "centre_eV": -2.46, "lower_mark_eV": -5.2, "upper_mark_eV": -0.6}, "La 4f": {"electrons_per_atom": 0.3, "centre_eV": -1.49, "lower_mark_eV": -3.0, "upper_mark_eV": -0.4}, "Rh 4d": {"electrons_per_atom": 8.5, "centre_eV": -1.79, "lower_mark_eV": -3.3, "upper_mark_eV": -0.6}, "In 5s": {"electrons_per_atom": 1.2, "centre_eV": -5.95, "lower_mark_eV": -6.9, "upper_mark_eV": -1.9}, "In 5p": {"electrons_per_atom": 2.0, "centre_eV": -2.7, "lower_mark_eV": -4.2, "upper_mark_eV": -0.6}}, "states_at_the_fermi_level_per_eV_per_atom": 0.53, "mean_states_per_eV_per_atom_in_ranges_from_the_fermi_level": {"−1.5 to 0 eV": 1.44, "−0.3 to 0 eV": 0.63, "0 to 0.3 eV": 0.4, "0 to 1.5 eV": 0.52}, "shares_at_the_fermi_level_percent": {"Rh 4d": 52, "In 5p": 15, "La 5d": 8, "Ca 3d": 5, "In 5s": 4, "La 4f": 1, "the rest": 16}, "states_at_the_fermi_level_per_eV_per_atom_of_its_element": {"Ca 3d": 0.2, "La 5d": 0.34, "La 4f": 0.05, "Rh 4d": 0.55, "In 5s": 0.077, "In 5p": 0.31}}, "ground_state": {"method": "r²SCAN", "program": "our DFT code", "energy_above_hull_meV_per_atom": 108, "magnetic_order": "none"}, "notes_on_the_results": {"notes": ["Within 1.5 eV of the Fermi level the density of states, per eV and atom and averaged over about 0.1 eV, is highest (2.34) at −0.65 eV. It stays above half of that from −1.93 to −0.43 eV, which reaches beyond those 1.5 eV. Within 1.5 eV of the Fermi level it is lowest (0.34) at +0.25 eV."]}, "run_times": {"this_property": ["Our DFT code, r²SCAN single point with density of states, 2 runs (8 atoms, 324 k-points, 2,312-point k-mesh for the density of states): 2.5 min each on 4 vCPUs (Intel Xeon).", "Of these, the runs added for the analysis of the shells (methods run: r²SCAN) used 9.9 vCPU-minutes.", "Of these, the runs added for the analysis of the Fermi level (methods run: r²SCAN) used 10 vCPU-minutes.", "A calculation may also rest on runs that weren't added for it."]}}